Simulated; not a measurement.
{"formula": "SrCu4Sn2", "space_group": "I4/mcm", "property": "phonon spectrum", "method": {"name": "harmonic phonons by finite displacements in r²SCAN", "program": "The DFT code for the forces and phonopy 4.13 for the interpolation, with our own scripts for the force constants and sums", "known_error": "In our tests on crystals that r²SCAN makes metals without moments, the entropy at 298 K was typically 2% from the measured one and at worst 13% too low (13 crystals), the highest optical frequency at Γ, without any longitudinal shift, typically 4% and at worst 14% (14), and the zone's boundary wasn't tested."}, "notes": ["The force constants are from frozen waves at 4 distinct wavevectors, on a superlattice that is at least 13 Å across.", "The electrons are smeared by 0.15 eV, which weakens any anomaly that comes from the Fermi surface.", "The sums over the modes are given whether or not the crystal survives to each temperature, and leave out anharmonicity, thermal expansion and the electrons' part.", "The k-points can move a metal's low modes far: in our tests a denser mesh raised one by half in one metal, and made a large imaginary one real in another.", "An instability that the Fermi surface causes between the calculated wavevectors could be missed, as could a weak one to a uniform strain.", "The Debye temperature is that of a Debye spectrum with the same mean frequency, and can lie far from the usual one, which rests on the sound waves.", "The dispersion's lines are in the reciprocal axes of the conventional cell, and run from Γ up to the wave that doubles the primitive cell. A point with * is interpolated, which is least sure for the lowest branches, and can make a real mode imaginary.", "Wavevectors q are in the reciprocal axes of the conventional cell.", "The values leave out spin–orbit coupling."], "structure": {"cell": {"a": 8.182, "c": 7.737}, "sites": [["Sr", "4a", 0, 0, 0.25], ["Cu", "16l", 0.1334, 0.6334, 0.1605], ["Sn", "8h", 0.3372, 0.8372, 0]], "relaxed_in": "r²SCAN", "starting_structure": "a calculated one from the Materials Project"}, "values": {"has_imaginary_modes": false, "highest_frequency_cm-1": 229, "optical_frequencies_at_gamma_cm-1": [62, 62, 76, 77, 77, 77, 92, 93, 97, 97, 98, 98, 100, 105, 107, 116, 116, 117, 118, 118, 126, 130, 142, 142, 145, 145, 153, 153, 166, 166, 185, 186, 186, 188, 202, 207, 207, 214, 216], "frequencies_at_zone_boundary_cm-1": {"q = (0, 0, 1)": [35, 39, 59, 64, 64, 64, 72, 72, 88, 88, 91, 93, 93, 100, 102, 112, 118, 119, 119, 126, 126, 129, 129, 133, 133, 133, 133, 136, 146, 149, 150, 167, 167, 169, 181, 191, 194, 194, 204, 213, 213, 220], "q = (1/2, 1/2, 0)": [45, 53, 59, 60, 67, 68, 72, 80, 80, 87, 90, 90, 97, 101, 101, 102, 103, 105, 108, 112, 115, 118, 129, 129, 131, 139, 141, 141, 147, 155, 160, 166, 166, 175, 184, 186, 193, 196, 208, 208, 213, 219], "q = (1/2, 0, 1/2)": [46, 46, 60, 60, 72, 72, 80, 80, 90, 90, 94, 94, 101, 101, 107, 107, 114, 114, 118, 118, 120, 120, 125, 125, 129, 129, 144, 144, 148, 148, 151, 151, 155, 155, 173, 173, 186, 186, 220, 220, 226, 226]}, "dispersion_cm-1": {"(ζ, 0, 0)": {"ζ = 0": [0, 0, 0, 62, 62, 76, 77, 77, 77, 92, 93, 97, 97, 98, 98, 100, 105, 107, 116, 116, 117, 118, 118, 126, 130, 142, 142, 145, 145, 153, 153, 166, 166, 185, 186, 186, 188, 202, 207, 207, 214, 216], "ζ = 1/2*": [25, 38, 61, 62, 65, 68, 74, 81, 81, 83, 86, 90, 100, 102, 103, 103, 107, 109, 110, 112, 118, 124, 124, 134, 136, 137, 137, 147, 149, 152, 155, 155, 170, 179, 182, 189, 191, 198, 204, 211, 215, 218], "ζ = 1": [35, 39, 59, 64, 64, 64, 72, 72, 88, 88, 91, 93, 93, 100, 102, 112, 118, 119, 119, 126, 126, 129, 129, 133, 133, 133, 133, 136, 146, 149, 150, 167, 167, 169, 181, 191, 194, 194, 204, 213, 213, 220]}, "(ζ, ζ, 0)": {"ζ = 0": [0, 0, 0, 62, 62, 76, 77, 77, 77, 92, 93, 97, 97, 98, 98, 100, 105, 107, 116, 116, 117, 118, 118, 126, 130, 142, 142, 145, 145, 153, 153, 166, 166, 185, 186, 186, 188, 202, 207, 207, 214, 216], "ζ = 1/4*": [31, 33, 49, 64, 67, 70, 74, 77, 78, 80, 92, 93, 93, 97, 102, 108, 108, 109, 111, 114, 114, 114, 123, 132, 134, 141, 142, 143, 146, 152, 157, 164, 166, 182, 185, 186, 190, 200, 207, 208, 214, 218], "ζ = 1/2": [45, 53, 59, 60, 67, 68, 72, 80, 80, 87, 90, 90, 97, 101, 101, 102, 103, 105, 108, 112, 115, 118, 129, 129, 131, 139, 141, 141, 147, 155, 160, 166, 166, 175, 184, 186, 193, 196, 208, 208, 213, 219]}, "(0, 0, ζ)": {"ζ = 0": [0, 0, 0, 62, 62, 76, 77, 77, 77, 92, 93, 97, 97, 98, 98, 100, 105, 107, 116, 116, 117, 118, 118, 126, 130, 142, 142, 145, 145, 153, 153, 166, 166, 185, 186, 186, 188, 202, 207, 207, 214, 216], "ζ = 1/2*": [39, 39, 45, 67, 72, 77, 77, 81, 90, 91, 100, 100, 102, 105, 108, 110, 110, 110, 110, 113, 120, 120, 120, 129, 134, 134, 141, 146, 148, 148, 148, 156, 157, 157, 170, 177, 177, 191, 219, 222, 222, 229], "ζ = 1": [35, 39, 59, 64, 64, 64, 72, 72, 88, 88, 91, 93, 93, 100, 102, 112, 118, 119, 119, 126, 126, 129, 129, 133, 133, 133, 133, 136, 146, 149, 150, 167, 167, 169, 181, 191, 194, 194, 204, 213, 213, 220]}}, "density_of_states": {"bin_width_cm-1": 20, "percent_of_modes": [0, 2, 6, 11, 13, 19, 13, 14, 7, 6, 6, 4]}, "mean_frequency_cm-1": 126, "mean_frequency_by_element_cm-1": {"Sr": 106, "Cu": 133, "Sn": 122}, "debye_temperature_of_the_mean_frequency_K": 242, "widest_gap_cm-1": 0, "zero_point_energy_meV_per_atom": 23.5, "vibrational_free_energy_meV_per_atom": {"50 K": 23, "100 K": 17, "200 K": -7, "298 K": -43, "600 K": -197, "1000 K": -462}, "vibrational_entropy_J_per_K_mol_atoms": {"50 K": 5.3, "100 K": 15.6, "200 K": 30.4, "298 K": 39.8, "600 K": 56.9, "1000 K": 69.6}, "isochoric_heat_capacity_J_per_K_mol_atoms": {"50 K": 10.3, "100 K": 18.8, "200 K": 23.1, "298 K": 24.1, "600 K": 24.7, "1000 K": 24.9}, "isochoric_specific_heat_at_298_K_J_per_g_K": 0.291, "mean_on_site_force_constant_N_per_m": {"Sr": 62, "Cu": 76, "Sn": 122}, "rms_displacement_along_one_axis_at_298_K_Å": {"Sr": 0.103, "Cu": 0.111, "Sn": 0.094}, "rms_displacement_along_one_axis_at_0_K_Å": {"Sr": 0.045, "Cu": 0.049, "Sn": 0.038}, "rms_displacement_by_axis_at_298_K_Å": {"Sr": {"c": 0.111, "perpendicular to c": 0.099}, "Cu": {"c": 0.087, "perpendicular to c": 0.121}, "Sn": {"c": 0.08, "perpendicular to c": 0.1}}}, "ground_state": {"method": "r²SCAN", "program": "dft", "energy_above_hull_meV_per_atom": 34, "magnetic_order": "none"}, "notes_on_the_results": {"notes": ["The zone's boundary is listed only where a wave doubles the cell. The softest mode there has 64% of its kinetic energy on Cu and 36% on Sn. Cu moves furthest.", "The spectrum has no gap wider than 6 cm⁻¹."]}, "run_times": {"this_property": ["r²SCAN single point (14 atoms, 360 k-points): 35 s on 4 vCPUs (AMD EPYC).", "r²SCAN single point, 30 runs: from 45 s (14 atoms, 360 k-points) to 5.4 min (28 atoms, 180 k-points) on 16 vCPUs, summing to 68 min.", "phonopy, phonon spectrum and thermal properties from given force constants (14 atoms): 2 s on 4 vCPUs (AMD EPYC).", "phonopy, phonon density of states from given force constants (14 atoms): 2 s on 4 vCPUs (AMD EPYC).", "phonopy, phonon dispersion from given force constants (14 atoms): 1 s on 4 vCPUs (AMD EPYC).", "Together these used 18 vCPU-hours."]}}